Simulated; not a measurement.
{"formula": "Lu2Mo3O12", "space_group": "Pbcn", "property": "elastic stiffness", "method": {"name": "r²SCAN, from the stresses under strains of about 1% with the atoms relaxed, at 0 K", "program": "dft", "known_error": "In our tests of r²SCAN on semiconductors and insulators without moments, the bulk modulus was typically 6% from the measured one (167 crystals), and the shear modulus 4%, mostly too high (57)."}, "notes": ["The constants are the independent ones, in Voigt's notation, with x along a and y in the plane of a and b.", "The first three moduli are a polycrystal's, as Hill's means of Reuss's and Voigt's bounds, and they give the sound speeds and the Debye temperature. The hydrostatic bulk modulus is a single crystal's, in the limit of zero pressure. The minimum conductivity is Cahill's estimate of what vibrations alone would carry in the same solid fully disordered, at high temperature, and isn't the crystal's.", "An elastically stable crystal can still have unstable vibrations.", "The remaining notes are on the crystal's structure and ground state.", "In a wide-gap oxide of Ti, V, Nb, Ta, Mo or W, the gap in r²SCAN is typically 0 to 15% below the measured edge of absorption, by our tests."], "structure": {"cell": {"a": 13.753, "b": 9.877, "c": 9.982}, "sites": [["Lu", "8d", 0.1183, 0.2492, 0.0338], ["Mo", "4c", 0, 0.974, 0.25], ["Mo", "8d", 0.1439, 0.3939, 0.383], ["O", "8d", 0.0312, 0.3221, 0.4268], ["O", "8d", 0.0602, 0.1286, 0.8682], ["O", "8d", 0.0858, 0.0778, 0.1684], ["O", "8d", 0.1399, 0.4298, 0.9102], ["O", "8d", 0.1668, 0.3616, 0.2122], ["O", "8d", 0.2364, 0.3216, 0.4826]], "relaxed_in": "r²SCAN", "starting_structure": "a calculated one from the Materials Project"}, "values": {"bulk_modulus_GPa": 31.4, "shear_modulus_GPa": 19.1, "young_modulus_GPa": 47.7, "poisson_ratio": 0.25, "elastically_stable": true, "elastic_constants_GPa": {"C11": 40.9, "C12": 7.4, "C13": 5.3, "C22": 80.7, "C23": 44.9, "C33": 79.3, "C44": 28.7, "C55": 13.4, "C66": 13.3}, "density_g_per_cm3": 4.06, "hydrostatic_bulk_modulus_GPa": 27.7, "bulk_modulus_bounds_GPa": [27.7, 35.1], "shear_modulus_bounds_GPa": [17.6, 20.6], "universal_anisotropy_index": 1.1, "bulk_over_shear_modulus": 1.64, "young_moduli_along_x_y_z_GPa": [40.2, 54.8, 54.3], "linear_compressibilities_along_x_y_z_per_TPa": [22.4, 6.07, 7.68], "longitudinal_sound_speed_km_per_s": 3.74, "transverse_sound_speed_km_per_s": 2.17, "mean_sound_speed_km_per_s": 2.41, "debye_temperature_K": 264, "minimum_lattice_thermal_conductivity_W_per_m_K": 0.61}, "ground_state": {"method": "r²SCAN", "program": "dft", "energy_above_hull_meV_per_atom": 0, "magnetic_order": "none"}, "run_times": {"this_property": ["r²SCAN relaxation in a fixed cell for the elastic constants, 7 runs (68 atoms, 3×3×3 k-mesh): from 36 s (2 steps) to 2.5 min (5 steps) on 16 vCPUs, summing to 9.8 min."]}}